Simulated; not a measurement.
{"material": "amorphous Pr₀.₉Ti₀.₁O₀.₉₄N₀.₄ on 4H-SiC", "family": "amorphous insulators on GaN and silicon carbide", "design": {"channel": "4H-SiC", "host": "Pr", "guest": "Ti", "share": 0.1, "nitrogen": 0.3}, "what": "one periodic stack of amorphous Pr₀.₉Ti₀.₁O₀.₉₄N₀.₄ and 4H-SiC(0001), with two interfaces", "formula": "Pr35Ti4C120H24N19O44Si120", "method": "Quenched from the melt with the learned potential PET-MAD, and partly relaxed in r²SCAN (our DFT code) with the channel's inner planes held. The barriers use this stack's line-up, HSE06 edges for the channel, and dielectric-dependent PBE0 edges for the vibrating glass. The channel is two mirrored halves, whose backs are capped with hydrogen and face each other across a gap.", "check_against_measurements": {"summary": "Barriers for holes were compared with 18 photoemission values from three groups, mostly of simple oxides on GaN. A change of insulator within one group's values was 0.63 eV off, against 1.03 eV for predicting no change, but among the metal oxides alone it was hardly better than predicting no change. Barriers for electrons failed the same check (1.6 eV off, no better than no change), and oxynitrides, the interface's own dipole and the other properties are unchecked.", "properties": {"barrier for holes": {"bar": "missed, with an error in a change of 0.63 eV, where 0.5 was allowed and predicting no change gives 1.03", "least_change_taken_as_resolved": "0.65 eV"}}, "failed": {"barrier for electrons": "an error in a change of 1.63 eV, against a bar of 0.50 and 1.60 for predicting no change"}}, "known_limit": "Against 12 measured cases on GaN and SiC, ten of this method's conduction edges were within about 0.8 eV, as often high as low. MgO's was about 3 eV too low, and that of an oxide of Al and Ti 1.5 eV too high. So a change in the barrier for electrons between insulators was no better than predicting none. Where our DFT code holds a lanthanide's 4f shell in the core, it uses pslibrary's PAW files with an added f projector. That projector was set by agreement with VASP, so a repeat in VASP isn't wholly independent.", "caveats": ["The learned potential treated Pr as La. DFT has Pr with its 4f shell in the core, so the edges leave out any 4f levels.", "By our own rule, a cell is partly crystallised if its cations' strongest Bragg peak is over half a perfect crystal's. Glassy ones have 0.15 to 0.4 of it, and some lie between.", "The hybrid's gaps of these glasses can miss those of real films by about 2 eV either way. Silica's is 9.9 eV against a measured 8.9 (Afanas'ev and Stesmans, 2000), and MgO's barriers on GaN are 2.3 eV for holes and 0.1 for electrons, against a measured 1.2 and 2.8 (Supardan and colleagues, 2019)."], "quench_ps": 13.8, "partly_crystallised": false, "strongest_bragg_peak_of_the_cations": 0.265, "barriers_ev": {"electrons": -0.386, "holes": 0.501}, "r2scan_gap_at_one_k_point_ev": 1.825, "largest_force_left_ev_angstrom": 0.235, "structure_from_learned_potential": {"lattice_angstrom": [[9.228, 5.328, 0.0], [-9.228, 5.328, 0.0], [0.0, 0.0, 48.819]], "sites_fractional": [["Si", 0.9866, 0.4933, 0.5619], ["Si", 0.1708, 0.8302, 0.5646], ["Si", 0.9961, 0.0092, 0.5618], ["Si", 0.1639, 0.3378, 0.5639], ["Si", 0.3475, 0.6741, 0.5622], ["Si", 0.3309, 0.1655, 0.5657], ["Si", 0.4982, 0.4991, 0.5622], ["Si", 0.6646, 0.857, 0.5581], ["Si", 0.5235, 0.0027, 0.5569], ["Si", 0.6603, 0.3287, 0.5614], ["Si", 0.8332, 0.6791, 0.5652], ["Si", 0.8107, 0.147, 0.5591], ["C", 0.1651, 0.6609, 0.5507], ["C", 0.3416, 0.0005, 0.5517], ["C", 0.1678, 0.1712, 0.5505], ["C", 0.3319, 0.4998, 0.5493], ["C", 0.496, 0.8316, 0.5439], ["C", 0.4957, 0.3314, 0.5495], ["C", 0.6645, 0.6764, 0.551], ["C", 0.837, 0.0018, 0.545], ["C", 0.6684, 0.1761, 0.5447], ["C", 0.826, 0.5045, 0.5499], ["C", 0.0047, 0.8404, 0.5511], ["C", 0.9902, 0.3255, 0.5508], ["Si", 0.1664, 0.6657, 0.5109], ["Si", 0.3347, 0.0002, 0.5109], ["Si", 0.1676, 0.168, 0.5108], ["Si", 0.3328, 0.4995, 0.5104], ["Si", 0.4987, 0.8322, 0.5073], ["Si", 0.4985, 0.3324, 0.5105], ["Si", 0.6665, 0.6686, 0.5107], ["Si", 0.8345, 0.0002, 0.5079], ["Si", 0.6672, 0.1688, 0.5077], ["Si", 0.832, 0.5015, 0.5106], ["Si", 0.0009, 0.8342, 0.5111], ["Si", 0.9983, 0.3315, 0.5105], ["C", 0.1667, 0.5, 0.497], ["C", 0.3333, 0.8333, 0.497], ["C", 0.1667, 1.0, 0.497], ["C", 0.3333, 0.3333, 0.497], ["C", 0.5, 0.6667, 0.497], ["C", 0.5, 0.1667, 0.497], ["C", 0.6667, 0.5, 0.497], ["C", 0.8333, 0.8333, 0.497], ["C", 0.6667, 1.0, 0.497], ["C", 0.8333, 0.3333, 0.497], ["C", 0.0, 0.6667, 0.497], ["C", 0.0, 0.1667, 0.497], ["Si", 0.1667, 0.5, 0.4582], ["Si", 0.3333, 0.8333, 0.4582], ["Si", 0.1667, 1.0, 0.4582], ["Si", 0.3333, 0.3333, 0.4582], ["Si", 0.5, 0.6667, 0.4582], ["Si", 0.5, 0.1667, 0.4582], ["Si", 0.6667, 0.5, 0.4582], ["Si", 0.8333, 0.8333, 0.4582], ["Si", 0.6667, 1.0, 0.4582], ["Si", 0.8333, 0.3333, 0.4582], ["Si", 0.0, 0.6667, 0.4582], ["Si", 0.0, 0.1667, 0.4582], ["C", 0.1667, 0.6667, 0.4453], ["C", 0.3333, 0.0, 0.4453], ["C", 0.1667, 0.1667, 0.4453], ["C", 0.3333, 0.5, 0.4453], ["C", 0.5, 0.8333, 0.4453], ["C", 0.5, 0.3333, 0.4453], ["C", 0.6667, 0.6667, 0.4453], ["C", 0.8333, 0.0, 0.4453], ["C", 0.6667, 0.1667, 0.4453], ["C", 0.8333, 0.5, 0.4453], ["C", 0.0, 0.8333, 0.4453], ["C", 0.0, 0.3333, 0.4453], ["Si", 0.1667, 0.6667, 0.4066], ["Si", 0.3333, 0.0, 0.4066], ["Si", 0.1667, 0.1667, 0.4066], ["Si", 0.3333, 0.5, 0.4066], ["Si", 0.5, 0.8333, 0.4066], ["Si", 0.5, 0.3333, 0.4066], ["Si", 0.6667, 0.6667, 0.4066], ["Si", 0.8333, 0.0, 0.4066], ["Si", 0.6667, 0.1667, 0.4066], ["Si", 0.8333, 0.5, 0.4066], ["Si", 0.0, 0.8333, 0.4066], ["Si", 0.0, 0.3333, 0.4066], ["C", 1.0, 0.5, 0.3938], ["C", 0.1667, 0.8333, 0.3938], ["C", 0.0, 0.0, 0.3938], ["C", 0.1667, 0.3333, 0.3938], ["C", 0.3333, 0.6667, 0.3938], ["C", 0.3333, 0.1667, 0.3938], ["C", 0.5, 0.5, 0.3938], ["C", 0.6667, 0.8333, 0.3938], ["C", 0.5, 1.0, 0.3938], ["C", 0.6667, 0.3333, 0.3938], ["C", 0.8333, 0.6667, 0.3938], ["C", 0.8333, 0.1667, 0.3938], ["Si", 1.0, 0.5, 0.355], ["Si", 0.1667, 0.8333, 0.355], ["Si", 0.0, 0.0, 0.355], ["Si", 0.1667, 0.3333, 0.355], ["Si", 0.3333, 0.6667, 0.355], ["Si", 0.3333, 0.1667, 0.355], ["Si", 0.5, 0.5, 0.355], ["Si", 0.6667, 0.8333, 0.355], ["Si", 0.5, 1.0, 0.355], ["Si", 0.6667, 0.3333, 0.355], ["Si", 0.8333, 0.6667, 0.355], ["Si", 0.8333, 0.1667, 0.355], ["C", 0.1667, 0.6667, 0.3421], ["C", 0.3333, 0.0, 0.3421], ["C", 0.1667, 0.1667, 0.3421], ["C", 0.3333, 0.5, 0.3421], ["C", 0.5, 0.8333, 0.3421], ["C", 0.5, 0.3333, 0.3421], ["C", 0.6667, 0.6667, 0.3421], ["C", 0.8333, 0.0, 0.3421], ["C", 0.6667, 0.1667, 0.3421], ["C", 0.8333, 0.5, 0.3421], ["C", 0.0, 0.8333, 0.3421], ["C", 0.0, 0.3333, 0.3421], ["H", 0.1667, 0.6667, 0.3202], ["H", 0.3333, 0.0, 0.3202], ["H", 0.1667, 0.1667, 0.3202], ["H", 0.3333, 0.5, 0.3202], ["H", 0.5, 0.8333, 0.3202], ["H", 0.5, 0.3333, 0.3202], ["H", 0.6667, 0.6667, 0.3202], ["H", 0.8333, 0.0, 0.3202], ["H", 0.6667, 0.1667, 0.3202], ["H", 0.8333, 0.5, 0.3202], ["H", 0.0, 0.8333, 0.3202], ["H", 0.0, 0.3333, 0.3202], ["Si", 0.0034, 0.5248, 0.0045], ["Si", 0.149, 0.8125, 0.0033], ["Si", 0.0071, 0.0016, 0.9987], ["Si", 0.174, 0.3388, 0.998], ["Si", 0.3341, 0.6659, 0.0007], ["Si", 0.3421, 0.1717, 0.9973], ["Si", 0.5068, 0.5011, 0.9989], ["Si", 0.6749, 0.8366, 0.9974], ["Si", 0.4959, 0.9922, 0.999], ["Si", 0.6746, 0.3443, 0.0], ["Si", 0.8592, 0.6696, 0.0024], ["Si", 0.8378, 0.1714, 0.9953], ["C", 0.177, 0.6689, 0.017], ["C", 0.3268, 0.9932, 0.0106], ["C", 0.1726, 0.1717, 0.0111], ["C", 0.3394, 0.5017, 0.0123], ["C", 0.5048, 0.8314, 0.0121], ["C", 0.5044, 0.335, 0.0127], ["C", 0.6791, 0.6691, 0.0103], ["C", 0.8394, 0.0066, 0.0112], ["C", 0.6668, 0.1675, 0.0099], ["C", 0.8321, 0.499, 0.0168], ["C", 0.0034, 0.8411, 0.0159], ["C", 0.0039, 0.3444, 0.0093], ["Si", 0.1687, 0.6671, 0.054], ["Si", 0.3316, 0.9988, 0.0508], ["Si", 0.168, 0.1678, 0.0506], ["Si", 0.3343, 0.4997, 0.0513], ["Si", 0.5013, 0.8332, 0.0511], ["Si", 0.5003, 0.3334, 0.0513], ["Si", 0.6694, 0.6674, 0.0508], ["Si", 0.8341, 0.0014, 0.0504], ["Si", 0.6669, 0.1664, 0.0503], ["Si", 0.8322, 0.4994, 0.0538], ["Si", 0.0002, 0.8352, 0.0532], ["Si", 0.0004, 0.3348, 0.0506], ["C", 0.1667, 0.5, 0.0644], ["C", 0.3333, 0.8333, 0.0644], ["C", 0.1667, 1.0, 0.0644], ["C", 0.3333, 0.3333, 0.0644], ["C", 0.5, 0.6667, 0.0644], ["C", 0.5, 0.1667, 0.0644], ["C", 0.6667, 0.5, 0.0644], ["C", 0.8333, 0.8333, 0.0644], ["C", 0.6667, 1.0, 0.0644], ["C", 0.8333, 0.3333, 0.0644], ["C", 0.0, 0.6667, 0.0644], ["C", 0.0, 0.1667, 0.0644], ["Si", 0.1667, 0.5, 0.1032], ["Si", 0.3333, 0.8333, 0.1032], ["Si", 0.1667, 1.0, 0.1032], ["Si", 0.3333, 0.3333, 0.1032], ["Si", 0.5, 0.6667, 0.1032], ["Si", 0.5, 0.1667, 0.1032], ["Si", 0.6667, 0.5, 0.1032], ["Si", 0.8333, 0.8333, 0.1032], ["Si", 0.6667, 1.0, 0.1032], ["Si", 0.8333, 0.3333, 0.1032], ["Si", 0.0, 0.6667, 0.1032], ["Si", 0.0, 0.1667, 0.1032], ["C", 0.1667, 0.6667, 0.1161], ["C", 0.3333, 0.0, 0.1161], ["C", 0.1667, 0.1667, 0.1161], ["C", 0.3333, 0.5, 0.1161], ["C", 0.5, 0.8333, 0.1161], ["C", 0.5, 0.3333, 0.1161], ["C", 0.6667, 0.6667, 0.1161], ["C", 0.8333, 0.0, 0.1161], ["C", 0.6667, 0.1667, 0.1161], ["C", 0.8333, 0.5, 0.1161], ["C", 0.0, 0.8333, 0.1161], ["C", 0.0, 0.3333, 0.1161], ["Si", 0.1667, 0.6667, 0.1547], ["Si", 0.3333, 0.0, 0.1547], ["Si", 0.1667, 0.1667, 0.1547], ["Si", 0.3333, 0.5, 0.1547], ["Si", 0.5, 0.8333, 0.1547], ["Si", 0.5, 0.3333, 0.1547], ["Si", 0.6667, 0.6667, 0.1547], ["Si", 0.8333, 0.0, 0.1547], ["Si", 0.6667, 0.1667, 0.1547], ["Si", 0.8333, 0.5, 0.1547], ["Si", 0.0, 0.8333, 0.1547], ["Si", 0.0, 0.3333, 0.1547], ["C", 1.0, 0.5, 0.1675], ["C", 0.1667, 0.8333, 0.1675], ["C", 0.0, 0.0, 0.1675], ["C", 0.1667, 0.3333, 0.1675], ["C", 0.3333, 0.6667, 0.1675], ["C", 0.3333, 0.1667, 0.1675], ["C", 0.5, 0.5, 0.1675], ["C", 0.6667, 0.8333, 0.1675], ["C", 0.5, 1.0, 0.1675], ["C", 0.6667, 0.3333, 0.1675], ["C", 0.8333, 0.6667, 0.1675], ["C", 0.8333, 0.1667, 0.1675], ["Si", 1.0, 0.5, 0.2063], ["Si", 0.1667, 0.8333, 0.2063], ["Si", 0.0, 0.0, 0.2063], ["Si", 0.1667, 0.3333, 0.2063], ["Si", 0.3333, 0.6667, 0.2063], ["Si", 0.3333, 0.1667, 0.2063], ["Si", 0.5, 0.5, 0.2063], ["Si", 0.6667, 0.8333, 0.2063], ["Si", 0.5, 1.0, 0.2063], ["Si", 0.6667, 0.3333, 0.2063], ["Si", 0.8333, 0.6667, 0.2063], ["Si", 0.8333, 0.1667, 0.2063], ["C", 0.1667, 0.6667, 0.2192], ["C", 0.3333, 0.0, 0.2192], ["C", 0.1667, 0.1667, 0.2192], ["C", 0.3333, 0.5, 0.2192], ["C", 0.5, 0.8333, 0.2192], ["C", 0.5, 0.3333, 0.2192], ["C", 0.6667, 0.6667, 0.2192], ["C", 0.8333, 0.0, 0.2192], ["C", 0.6667, 0.1667, 0.2192], ["C", 0.8333, 0.5, 0.2192], ["C", 0.0, 0.8333, 0.2192], ["C", 0.0, 0.3333, 0.2192], ["H", 0.1667, 0.6667, 0.2411], ["H", 0.3333, 0.0, 0.2411], ["H", 0.1667, 0.1667, 0.2411], ["H", 0.3333, 0.5, 0.2411], ["H", 0.5, 0.8333, 0.2411], ["H", 0.5, 0.3333, 0.2411], ["H", 0.6667, 0.6667, 0.2411], ["H", 0.8333, 0.0, 0.2411], ["H", 0.6667, 0.1667, 0.2411], ["H", 0.8333, 0.5, 0.2411], ["H", 0.0, 0.8333, 0.2411], ["H", 0.0, 0.3333, 0.2411], ["Pr", 0.7294, 0.6726, 0.6881], ["N", 0.8288, 0.6962, 0.6004], ["O", 0.9759, 0.8746, 0.7848], ["Pr", 0.8595, 0.2829, 0.7382], ["O", 0.4675, 0.7705, 0.8734], ["O", 0.9609, 0.0029, 0.8484], ["Pr", 0.6305, 0.1866, 0.9401], ["Pr", 0.3312, 0.3348, 0.6273], ["O", 0.6282, 0.606, 0.852], ["Pr", 0.0396, 0.0405, 0.6962], ["O", 0.2562, 0.6766, 0.8228], ["O", 0.1991, 0.4267, 0.7519], ["O", 0.5087, 0.5013, 0.9657], ["O", 0.9603, 0.4065, 0.8532], ["N", 0.6025, 0.6262, 0.7878], ["O", 0.3591, 0.8774, 0.6535], ["O", 0.1655, 0.3017, 0.8072], ["O", 0.0959, 0.1562, 0.6505], ["O", 0.7242, 0.9502, 0.6477], ["O", 0.9434, 0.7028, 0.8416], ["Pr", 0.0123, 0.8929, 0.8828], ["O", 0.6256, 0.8078, 0.7087], ["O", 0.6492, 0.2908, 0.5944], ["O", 0.1802, 0.3513, 0.964], ["O", 0.5406, 0.5104, 0.7256], ["Pr", 0.5828, 0.9682, 0.686], ["Pr", 0.9045, 0.1625, 0.6318], ["Pr", 0.7791, 0.4812, 0.867], ["O", 0.7541, 0.9821, 0.8046], ["Pr", 0.4267, 0.4185, 0.8231], ["Ti", 0.8644, 0.4086, 0.6803], ["Pr", 0.371, 0.9375, 0.7516], ["N", 0.6804, 0.8377, 0.9621], ["Ti", 0.4997, 0.6182, 0.8765], ["Pr", 0.3934, 0.6314, 0.7307], ["N", 0.4023, 0.711, 0.5958], ["Pr", 0.5013, 0.8341, 0.8118], ["N", 0.6037, 0.1301, 0.7278], ["Pr", 0.9421, 0.1925, 0.8298], ["O", 0.2215, 0.8806, 0.8626], ["O", 0.2073, 0.5943, 0.9146], ["Pr", 0.8061, 0.7903, 0.8207], ["O", 0.1651, 0.3562, 0.598], ["Pr", 0.2351, 0.9589, 0.9437], ["N", 0.4348, 0.3099, 0.7772], ["Pr", 0.187, 0.6217, 0.8678], ["Pr", 0.6203, 0.7425, 0.6167], ["O", 0.2453, 0.0945, 0.9055], ["N", 0.8472, 0.175, 0.9595], ["O", 0.9485, 0.117, 0.7378], ["N", 0.9858, 0.8349, 0.6706], ["Pr", 0.1336, 0.7356, 0.6835], ["Pr", 0.1666, 0.8561, 0.814], ["Ti", 0.5778, 0.4846, 0.7632], ["Pr", 0.9359, 0.6762, 0.7526], ["O", 0.4937, 0.8101, 0.7632], ["O", 0.2598, 0.1192, 0.7206], ["Pr", 0.4261, 0.9995, 0.6134], ["Pr", 0.7573, 0.8984, 0.7548], ["O", 0.7123, 0.3901, 0.9675], ["O", 0.6196, 0.2953, 0.8997], ["N", 0.6667, 0.0057, 0.5834], ["Ti", 0.8592, 0.9977, 0.9482], ["O", 0.6823, 0.4, 0.675], ["O", 0.563, 0.3081, 0.8373], ["N", 0.0082, 0.6665, 0.9777], ["Pr", 0.6197, 0.2411, 0.7959], ["O", 0.327, 0.4706, 0.8636], ["N", 0.1853, 0.8245, 0.5997], ["O", 0.8816, 0.8209, 0.7256], ["N", 0.0084, 0.9745, 0.9641], ["O", 0.4372, 0.9795, 0.9143], ["O", 0.9629, 0.4771, 0.5953], ["Pr", 0.7374, 0.6546, 0.9385], ["N", 0.32, 0.1515, 0.6013], ["Pr", 0.0464, 0.9109, 0.623], ["O", 0.8396, 0.2198, 0.679], ["Pr", 0.3487, 0.3435, 0.9319], ["O", 0.3485, 0.8017, 0.711], ["N", 0.5277, 0.5922, 0.9126], ["Pr", 0.7675, 0.4858, 0.6235], ["O", 0.2965, 0.6565, 0.9679], ["O", 0.5663, 0.5751, 0.6508], ["O", 0.725, 0.4381, 0.7596], ["Pr", 0.5133, 0.2762, 0.7133], ["Pr", 0.1779, 0.6108, 0.6176], ["O", 0.9633, 0.0297, 0.5943], ["Pr", 0.064, 0.4752, 0.9474], ["N", 0.9895, 0.5293, 0.6535], ["Pr", 0.1202, 0.5064, 0.7902], ["N", 0.3634, 0.1792, 0.9624], ["O", 0.5019, 0.4902, 0.5957], ["O", 0.8784, 0.3052, 0.7876], ["N", 0.1528, 0.7274, 0.7709], ["N", 0.9476, 0.517, 0.7119], ["Pr", 0.1807, 0.2101, 0.7635], ["O", 0.8477, 0.9187, 0.9146], ["Pr", 0.4633, 0.7779, 0.9307], ["Pr", 0.4251, 0.0926, 0.8761], ["O", 0.4756, 0.9717, 0.9658], ["O", 0.8897, 0.6528, 0.9031], ["N", 0.4313, 0.9979, 0.801]]}, "structure_after_r2scan": {"lattice_angstrom": [[9.228, 5.328, 0.0], [-9.228, 5.328, 0.0], [0.0, 0.0, 48.819]], "sites_fractional": [["Si", 0.9873, 0.4937, 0.5617], ["Si", 0.1672, 0.8261, 0.5646], ["Si", 0.9946, 0.0082, 0.562], ["Si", 0.1636, 0.3374, 0.5637], ["Si", 0.347, 0.6744, 0.562], ["Si", 0.3303, 0.1615, 0.566], ["Si", 0.4959, 0.4958, 0.5621], ["Si", 0.6646, 0.8569, 0.5582], ["Si", 0.5224, 0.0018, 0.5565], ["Si", 0.6602, 0.3272, 0.5613], ["Si", 0.8304, 0.6767, 0.5654], ["Si", 0.8108, 0.1469, 0.5589], ["C", 0.1646, 0.6602, 0.5502], ["C", 0.3391, 0.9973, 0.5517], ["C", 0.1674, 0.1701, 0.5508], ["C", 0.3315, 0.4997, 0.5493], ["C", 0.4959, 0.8309, 0.5438], ["C", 0.495, 0.3291, 0.5495], ["C", 0.6626, 0.6739, 0.5511], ["C", 0.8368, 0.0014, 0.545], ["C", 0.6679, 0.1749, 0.5446], ["C", 0.8259, 0.5034, 0.5499], ["C", 0.0025, 0.8388, 0.5513], ["C", 0.9904, 0.3259, 0.5507], ["Si", 0.1663, 0.6652, 0.5108], ["Si", 0.3349, 0.9996, 0.5109], ["Si", 0.1676, 0.1679, 0.5111], ["Si", 0.3325, 0.4994, 0.5104], ["Si", 0.4987, 0.8319, 0.5073], ["Si", 0.4983, 0.3319, 0.5106], ["Si", 0.6661, 0.6687, 0.5107], ["Si", 0.8346, 0.0001, 0.508], ["Si", 0.6672, 0.1688, 0.5077], ["Si", 0.8317, 0.5013, 0.5107], ["Si", 0.0006, 0.834, 0.5113], ["Si", 0.9978, 0.331, 0.5105], ["C", 0.1667, 0.5, 0.497], ["C", 0.3333, 0.8333, 0.497], ["C", 0.1667, 1.0, 0.497], ["C", 0.3333, 0.3333, 0.497], ["C", 0.5, 0.6667, 0.497], ["C", 0.5, 0.1667, 0.497], ["C", 0.6667, 0.5, 0.497], ["C", 0.8333, 0.8333, 0.497], ["C", 0.6667, 1.0, 0.497], ["C", 0.8333, 0.3333, 0.497], ["C", 0.0, 0.6667, 0.497], ["C", 0.0, 0.1667, 0.497], ["Si", 0.1667, 0.5, 0.4582], ["Si", 0.3333, 0.8333, 0.4582], ["Si", 0.1667, 1.0, 0.4582], ["Si", 0.3333, 0.3333, 0.4582], ["Si", 0.5, 0.6667, 0.4582], ["Si", 0.5, 0.1667, 0.4582], ["Si", 0.6667, 0.5, 0.4582], ["Si", 0.8333, 0.8333, 0.4582], ["Si", 0.6667, 1.0, 0.4582], ["Si", 0.8333, 0.3333, 0.4582], ["Si", 0.0, 0.6667, 0.4582], ["Si", 0.0, 0.1667, 0.4582], ["C", 0.1667, 0.6667, 0.4453], ["C", 0.3333, 0.0, 0.4453], ["C", 0.1667, 0.1667, 0.4453], ["C", 0.3333, 0.5, 0.4453], ["C", 0.5, 0.8333, 0.4453], ["C", 0.5, 0.3333, 0.4453], ["C", 0.6667, 0.6667, 0.4453], ["C", 0.8333, 0.0, 0.4453], ["C", 0.6667, 0.1667, 0.4453], ["C", 0.8333, 0.5, 0.4453], ["C", 0.0, 0.8333, 0.4453], ["C", 0.0, 0.3333, 0.4453], ["Si", 0.1667, 0.6667, 0.4066], ["Si", 0.3333, 0.0, 0.4066], ["Si", 0.1667, 0.1667, 0.4066], ["Si", 0.3333, 0.5, 0.4066], ["Si", 0.5, 0.8333, 0.4066], ["Si", 0.5, 0.3333, 0.4066], ["Si", 0.6667, 0.6667, 0.4066], ["Si", 0.8333, 0.0, 0.4066], ["Si", 0.6667, 0.1667, 0.4066], ["Si", 0.8333, 0.5, 0.4066], ["Si", 0.0, 0.8333, 0.4066], ["Si", 0.0, 0.3333, 0.4066], ["C", 1.0, 0.5, 0.3938], ["C", 0.1667, 0.8333, 0.3938], ["C", 0.0, 0.0, 0.3938], ["C", 0.1667, 0.3333, 0.3938], ["C", 0.3333, 0.6667, 0.3938], ["C", 0.3333, 0.1667, 0.3938], ["C", 0.5, 0.5, 0.3938], ["C", 0.6667, 0.8333, 0.3938], ["C", 0.5, 1.0, 0.3938], ["C", 0.6667, 0.3333, 0.3938], ["C", 0.8333, 0.6667, 0.3938], ["C", 0.8333, 0.1667, 0.3938], ["Si", 1.0, 0.5, 0.355], ["Si", 0.1667, 0.8333, 0.355], ["Si", 0.0, 0.0, 0.355], ["Si", 0.1667, 0.3333, 0.355], ["Si", 0.3333, 0.6667, 0.355], ["Si", 0.3333, 0.1667, 0.355], ["Si", 0.5, 0.5, 0.355], ["Si", 0.6667, 0.8333, 0.355], ["Si", 0.5, 1.0, 0.355], ["Si", 0.6667, 0.3333, 0.355], ["Si", 0.8333, 0.6667, 0.355], ["Si", 0.8333, 0.1667, 0.355], ["C", 0.1667, 0.6667, 0.3421], ["C", 0.3333, 0.0, 0.3421], ["C", 0.1667, 0.1667, 0.3421], ["C", 0.3333, 0.5, 0.3421], ["C", 0.5, 0.8333, 0.3421], ["C", 0.5, 0.3333, 0.3421], ["C", 0.6667, 0.6667, 0.3421], ["C", 0.8333, 0.0, 0.3421], ["C", 0.6667, 0.1667, 0.3421], ["C", 0.8333, 0.5, 0.3421], ["C", 0.0, 0.8333, 0.3421], ["C", 0.0, 0.3333, 0.3421], ["H", 0.1667, 0.6667, 0.3202], ["H", 0.3333, 0.0, 0.3202], ["H", 0.1667, 0.1667, 0.3202], ["H", 0.3333, 0.5, 0.3202], ["H", 0.5, 0.8333, 0.3202], ["H", 0.5, 0.3333, 0.3202], ["H", 0.6667, 0.6667, 0.3202], ["H", 0.8333, 0.0, 0.3202], ["H", 0.6667, 0.1667, 0.3202], ["H", 0.8333, 0.5, 0.3202], ["H", 0.0, 0.8333, 0.3202], ["H", 0.0, 0.3333, 0.3202], ["Si", 0.0016, 0.5222, 0.0046], ["Si", 0.1472, 0.8102, 0.0036], ["Si", 0.0052, 0.999, 0.9989], ["Si", 0.1716, 0.3345, 0.998], ["Si", 0.3293, 0.6614, 0.001], ["Si", 0.3412, 0.1683, 0.997], ["Si", 0.5029, 0.4975, 0.9987], ["Si", 0.6706, 0.8315, 0.997], ["Si", 0.492, 0.9873, 0.999], ["Si", 0.6729, 0.342, 0.9995], ["Si", 0.8566, 0.6673, 0.0022], ["Si", 0.8343, 0.1672, 0.9944], ["C", 0.1744, 0.6664, 0.0172], ["C", 0.326, 0.9918, 0.0109], ["C", 0.1713, 0.1687, 0.0112], ["C", 0.3364, 0.4983, 0.0123], ["C", 0.5017, 0.8277, 0.012], ["C", 0.5029, 0.333, 0.0124], ["C", 0.6754, 0.6656, 0.0101], ["C", 0.8362, 0.0028, 0.0108], ["C", 0.6645, 0.1645, 0.0095], ["C", 0.8298, 0.4963, 0.0166], ["C", 0.0013, 0.8384, 0.0159], ["C", 0.0014, 0.3406, 0.0089], ["Si", 0.1686, 0.6669, 0.054], ["Si", 0.3308, 0.9981, 0.0509], ["Si", 0.1681, 0.1674, 0.0505], ["Si", 0.334, 0.4991, 0.0511], ["Si", 0.5008, 0.8322, 0.051], ["Si", 0.5, 0.3329, 0.051], ["Si", 0.6692, 0.6666, 0.0506], ["Si", 0.8334, 0.0009, 0.0502], ["Si", 0.6662, 0.1657, 0.05], ["Si", 0.8316, 0.4989, 0.0536], ["Si", 0.9998, 0.8349, 0.0531], ["Si", 0.9998, 0.3345, 0.0505], ["C", 0.1667, 0.5, 0.0644], ["C", 0.3333, 0.8333, 0.0644], ["C", 0.1667, 1.0, 0.0644], ["C", 0.3333, 0.3333, 0.0644], ["C", 0.5, 0.6667, 0.0644], ["C", 0.5, 0.1667, 0.0644], ["C", 0.6667, 0.5, 0.0644], ["C", 0.8333, 0.8333, 0.0644], ["C", 0.6667, 1.0, 0.0644], ["C", 0.8333, 0.3333, 0.0644], ["C", 0.0, 0.6667, 0.0644], ["C", 0.0, 0.1667, 0.0644], ["Si", 0.1667, 0.5, 0.1032], ["Si", 0.3333, 0.8333, 0.1032], ["Si", 0.1667, 1.0, 0.1032], ["Si", 0.3333, 0.3333, 0.1032], ["Si", 0.5, 0.6667, 0.1032], ["Si", 0.5, 0.1667, 0.1032], ["Si", 0.6667, 0.5, 0.1032], ["Si", 0.8333, 0.8333, 0.1032], ["Si", 0.6667, 1.0, 0.1032], ["Si", 0.8333, 0.3333, 0.1032], ["Si", 0.0, 0.6667, 0.1032], ["Si", 0.0, 0.1667, 0.1032], ["C", 0.1667, 0.6667, 0.1161], ["C", 0.3333, 0.0, 0.1161], ["C", 0.1667, 0.1667, 0.1161], ["C", 0.3333, 0.5, 0.1161], ["C", 0.5, 0.8333, 0.1161], ["C", 0.5, 0.3333, 0.1161], ["C", 0.6667, 0.6667, 0.1161], ["C", 0.8333, 0.0, 0.1161], ["C", 0.6667, 0.1667, 0.1161], ["C", 0.8333, 0.5, 0.1161], ["C", 0.0, 0.8333, 0.1161], ["C", 0.0, 0.3333, 0.1161], ["Si", 0.1667, 0.6667, 0.1547], ["Si", 0.3333, 0.0, 0.1547], ["Si", 0.1667, 0.1667, 0.1547], ["Si", 0.3333, 0.5, 0.1547], ["Si", 0.5, 0.8333, 0.1547], ["Si", 0.5, 0.3333, 0.1547], ["Si", 0.6667, 0.6667, 0.1547], ["Si", 0.8333, 0.0, 0.1547], ["Si", 0.6667, 0.1667, 0.1547], ["Si", 0.8333, 0.5, 0.1547], ["Si", 0.0, 0.8333, 0.1547], ["Si", 0.0, 0.3333, 0.1547], ["C", 1.0, 0.5, 0.1675], ["C", 0.1667, 0.8333, 0.1675], ["C", 0.0, 0.0, 0.1675], ["C", 0.1667, 0.3333, 0.1675], ["C", 0.3333, 0.6667, 0.1675], ["C", 0.3333, 0.1667, 0.1675], ["C", 0.5, 0.5, 0.1675], ["C", 0.6667, 0.8333, 0.1675], ["C", 0.5, 1.0, 0.1675], ["C", 0.6667, 0.3333, 0.1675], ["C", 0.8333, 0.6667, 0.1675], ["C", 0.8333, 0.1667, 0.1675], ["Si", 1.0, 0.5, 0.2063], ["Si", 0.1667, 0.8333, 0.2063], ["Si", 0.0, 0.0, 0.2063], ["Si", 0.1667, 0.3333, 0.2063], ["Si", 0.3333, 0.6667, 0.2063], ["Si", 0.3333, 0.1667, 0.2063], ["Si", 0.5, 0.5, 0.2063], ["Si", 0.6667, 0.8333, 0.2063], ["Si", 0.5, 1.0, 0.2063], ["Si", 0.6667, 0.3333, 0.2063], ["Si", 0.8333, 0.6667, 0.2063], ["Si", 0.8333, 0.1667, 0.2063], ["C", 0.1667, 0.6667, 0.2192], ["C", 0.3333, 0.0, 0.2192], ["C", 0.1667, 0.1667, 0.2192], ["C", 0.3333, 0.5, 0.2192], ["C", 0.5, 0.8333, 0.2192], ["C", 0.5, 0.3333, 0.2192], ["C", 0.6667, 0.6667, 0.2192], ["C", 0.8333, 0.0, 0.2192], ["C", 0.6667, 0.1667, 0.2192], ["C", 0.8333, 0.5, 0.2192], ["C", 0.0, 0.8333, 0.2192], ["C", 0.0, 0.3333, 0.2192], ["H", 0.1667, 0.6667, 0.2411], ["H", 0.3333, 0.0, 0.2411], ["H", 0.1667, 0.1667, 0.2411], ["H", 0.3333, 0.5, 0.2411], ["H", 0.5, 0.8333, 0.2411], ["H", 0.5, 0.3333, 0.2411], ["H", 0.6667, 0.6667, 0.2411], ["H", 0.8333, 0.0, 0.2411], ["H", 0.6667, 0.1667, 0.2411], ["H", 0.8333, 0.5, 0.2411], ["H", 0.0, 0.8333, 0.2411], ["H", 0.0, 0.3333, 0.2411], ["Pr", 0.712, 0.6388, 0.6877], ["N", 0.8238, 0.693, 0.6006], ["O", 0.9253, 0.8214, 0.7834], ["Pr", 0.8297, 0.2401, 0.7363], ["O", 0.4617, 0.7478, 0.8641], ["O", 0.9297, 0.9567, 0.847], ["Pr", 0.6128, 0.1728, 0.9407], ["Pr", 0.323, 0.3242, 0.6264], ["O", 0.598, 0.5563, 0.8524], ["Pr", 0.0149, 0.0066, 0.6953], ["O", 0.2173, 0.6294, 0.8206], ["O", 0.1915, 0.4005, 0.7495], ["O", 0.4999, 0.4938, 0.9653], ["O", 0.926, 0.3628, 0.8543], ["N", 0.5356, 0.5783, 0.7921], ["O", 0.3387, 0.8491, 0.6535], ["O", 0.1366, 0.2604, 0.8059], ["O", 0.082, 0.1344, 0.6511], ["O", 0.6995, 0.9343, 0.6462], ["O", 0.9165, 0.6647, 0.8412], ["Pr", 0.9947, 0.8525, 0.8808], ["O", 0.6185, 0.7826, 0.7079], ["O", 0.6528, 0.2902, 0.5943], ["O", 0.1756, 0.3426, 0.9639], ["O", 0.5454, 0.4859, 0.7279], ["Pr", 0.5593, 0.9332, 0.6853], ["Pr", 0.893, 0.1465, 0.6321], ["Pr", 0.7509, 0.4422, 0.8668], ["O", 0.7277, 0.9412, 0.8049], ["Pr", 0.3912, 0.3721, 0.8241], ["Ti", 0.838, 0.3738, 0.6795], ["Pr", 0.3553, 0.9031, 0.751], ["N", 0.6746, 0.8284, 0.9616], ["Ti", 0.4762, 0.5912, 0.8745], ["Pr", 0.3919, 0.6088, 0.7304], ["N", 0.4017, 0.7158, 0.5957], ["Pr", 0.471, 0.7926, 0.8111], ["N", 0.577, 0.1086, 0.7263], ["Pr", 0.914, 0.1498, 0.8283], ["O", 0.1981, 0.8349, 0.8619], ["O", 0.1979, 0.5692, 0.9137], ["Pr", 0.7708, 0.7445, 0.8211], ["O", 0.1643, 0.357, 0.598], ["Pr", 0.2217, 0.9501, 0.9434], ["N", 0.4154, 0.2712, 0.777], ["Pr", 0.1561, 0.5774, 0.8662], ["Pr", 0.6099, 0.7243, 0.6173], ["O", 0.2209, 0.0626, 0.9031], ["N", 0.8408, 0.167, 0.9583], ["O", 0.9293, 0.0852, 0.7365], ["N", 0.9613, 0.7955, 0.6682], ["Pr", 0.1092, 0.6987, 0.6837], ["Pr", 0.1379, 0.8068, 0.8124], ["Ti", 0.5555, 0.4563, 0.7671], ["Pr", 0.9114, 0.6382, 0.7512], ["O", 0.4891, 0.7906, 0.7614], ["O", 0.2381, 0.0985, 0.7184], ["Pr", 0.4187, 0.9761, 0.6133], ["Pr", 0.7523, 0.8701, 0.7553], ["O", 0.7093, 0.385, 0.9668], ["O", 0.5936, 0.268, 0.8999], ["N", 0.6656, 0.0035, 0.5828], ["Ti", 0.8543, 0.9841, 0.9476], ["O", 0.6633, 0.3775, 0.6715], ["O", 0.5301, 0.2595, 0.8385], ["N", 0.0077, 0.6647, 0.9782], ["Pr", 0.5914, 0.204, 0.7968], ["O", 0.2979, 0.442, 0.8637], ["N", 0.1772, 0.8121, 0.5997], ["O", 0.8735, 0.793, 0.7242], ["N", 0.0086, 0.9744, 0.9643], ["O", 0.4249, 0.9544, 0.9143], ["O", 0.9655, 0.4799, 0.5951], ["Pr", 0.7185, 0.6394, 0.9366], ["N", 0.3186, 0.1405, 0.6016], ["Pr", 0.0408, 0.901, 0.6225], ["O", 0.8148, 0.1873, 0.6805], ["Pr", 0.3378, 0.3349, 0.9322], ["O", 0.328, 0.7627, 0.7098], ["N", 0.5083, 0.5795, 0.9116], ["Pr", 0.777, 0.4819, 0.6227], ["O", 0.2844, 0.6461, 0.9684], ["O", 0.5324, 0.5547, 0.6519], ["O", 0.7195, 0.4425, 0.7732], ["Pr", 0.4869, 0.2503, 0.7109], ["Pr", 0.1773, 0.6027, 0.6183], ["O", 0.96, 0.0256, 0.5947], ["Pr", 0.0508, 0.4599, 0.9478], ["N", 0.9797, 0.4912, 0.6541], ["Pr", 0.0957, 0.466, 0.7864], ["N", 0.3644, 0.1719, 0.9619], ["O", 0.4941, 0.4842, 0.5955], ["O", 0.8546, 0.2636, 0.7856], ["N", 0.132, 0.6922, 0.768], ["N", 0.9064, 0.4754, 0.7122], ["Pr", 0.1662, 0.1845, 0.7614], ["O", 0.8475, 0.8961, 0.9152], ["Pr", 0.443, 0.7579, 0.9321], ["Pr", 0.4002, 0.0578, 0.8758], ["O", 0.4662, 0.9594, 0.966], ["O", 0.8655, 0.6186, 0.9021], ["N", 0.3984, 0.959, 0.7999]]}, "definitions": "The barrier for holes is the channel's valence edge less the insulator's, and that for electrons is the insulator's conduction edge less the channel's. By our own rule, the glass's valence edge passes over one filled level for every 20 anions, which in oxides usually puts it 0.2 to 0.7 eV under the highest, and with nitrogen can put it further. Its conduction edge passes over up to as many empty levels that are spread over fewer than ten atoms.", "run_times": ["r²SCAN and HSE06 on the channel's crystal in our DFT code (8 atoms): 8 s on 16 vCPUs (Intel Xeon).", "melt, quench and vibrations of the glass with PET-MAD, 6 runs (94 atoms): 745 to 2,291 s each on 4 vCPUs (AMD EPYC, Intel Xeon).", "r²SCAN relaxation of the glass in our DFT code, 6 runs (94 atoms): 591 to 1,099 s each on 16 vCPUs (Intel Xeon).", "levels of the glass in our DFT code, once with HSE06 and twice with dielectric-dependent PBE0, 6 runs (94 atoms): 451 to 552 s each on 16 vCPUs (Intel Xeon).", "melt and quench of the insulator on the channel with PET-MAD, 10 runs (270 atoms): 620 to 3,597 s each on 16 vCPUs (AMD EPYC, Intel Xeon).", "r²SCAN relaxation of the stack in our DFT code, 10 runs (366 atoms): 353 to 1,117 s each on 16 vCPUs (AMD EPYC, Intel Xeon)."]}